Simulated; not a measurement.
{"material": "amorphous BaO on GaN", "family": "amorphous insulators on GaN and silicon carbide", "design": {"channel": "GaN", "host": "Ba", "guest": null, "share": 0.5, "nitrogen": 0}, "what": "one periodic stack of amorphous BaO and GaN(0001), with two interfaces", "formula": "Ba47Ga120H18N120O56", "method": "Quenched from the melt with the learned potential PET-MAD, and partly relaxed in r²SCAN with the channel's inner planes held. The barriers use this stack's line-up, HSE06 edges for the channel, and dielectric-dependent PBE0 edges for the vibrating glass. The channel is two mirrored halves, whose backs are capped with hydrogen and face each other across a gap.", "check_against_measurements": {"summary": "Barriers for holes were compared with 18 photoemission values from three groups, mostly of simple oxides on GaN. A change of insulator within one group's values was 0.63 eV off, against 1.03 eV for predicting no change, but among the metal oxides alone it was hardly better than predicting no change. Barriers for electrons failed the same check (1.6 eV off, no better than no change), and oxynitrides, the interface's own dipole and the other properties are unchecked.", "properties": {"barrier for holes": {"bar": "missed, with an error in a change of 0.63 eV, where 0.5 was allowed and predicting no change gives 1.03", "least_change_taken_as_resolved": "0.65 eV"}}, "failed": {"barrier for electrons": "an error in a change of 1.63 eV, against a bar of 0.50 and 1.60 for predicting no change"}}, "known_limit": "Against 12 measured cases on GaN and SiC, ten of this method's conduction edges were within about 0.8 eV, as often high as low. MgO's was about 3 eV too low, and that of an oxide of Al and Ti 1.5 eV too high. So a change in the barrier for electrons between insulators was no better than predicting none.", "caveats": ["By our own rule, a cell is partly crystallised if its cations' strongest Bragg peak is over half a perfect crystal's. Glassy ones have 0.15 to 0.4 of it, and some lie between.", "The hybrid's gaps of these glasses can miss those of real films by about 2 eV either way. Silica's is 9.9 eV against a measured 8.9 (Afanas'ev and Stesmans, 2000), and MgO's barriers on GaN are 2.3 eV for holes and 0.1 for electrons, against a measured 1.2 and 2.8 (Supardan and colleagues, 2019)."], "quench_ps": 13.8, "partly_crystallised": false, "strongest_bragg_peak_of_the_cations": 0.245, "barriers_ev": {"electrons": 0.585, "holes": -0.043}, "r2scan_gap_at_one_k_point_ev": 1.547, "largest_force_left_ev_angstrom": 0.313, "structure_from_learned_potential": {"lattice_angstrom": [[9.567, 5.524, 0.0], [-9.567, 5.524, 0.0], [0.0, 0.0, 54.049]], "sites_fractional": [["Ga", 0.9891, 0.488, 0.5223], ["Ga", 0.1736, 0.8379, 0.5222], ["Ga", 0.0052, 0.0028, 0.522], ["Ga", 0.1738, 0.3408, 0.5217], ["Ga", 0.3396, 0.6709, 0.5213], ["Ga", 0.3365, 0.1691, 0.5105], ["Ga", 0.5035, 0.5042, 0.5214], ["Ga", 0.6694, 0.8355, 0.5101], ["Ga", 0.5046, 0.0048, 0.5092], ["Ga", 0.6523, 0.3214, 0.5208], ["Ga", 0.8412, 0.6712, 0.5225], ["Ga", 0.8244, 0.1536, 0.5208], ["N", 0.1645, 0.6636, 0.5101], ["N", 0.3345, 0.9999, 0.5055], ["N", 0.1682, 0.1694, 0.5078], ["N", 0.339, 0.5061, 0.5079], ["N", 0.5011, 0.8354, 0.5052], ["N", 0.5001, 0.3386, 0.506], ["N", 0.6719, 0.6685, 0.5078], ["N", 0.8401, 0.9998, 0.5062], ["N", 0.6719, 0.1707, 0.5056], ["N", 0.825, 0.4951, 0.5095], ["N", 0.0075, 0.8374, 0.5088], ["N", 0.9968, 0.3247, 0.5092], ["Ga", 0.1655, 0.6654, 0.4728], ["Ga", 0.33, 0.9975, 0.4688], ["Ga", 0.1634, 0.1673, 0.4708], ["Ga", 0.334, 0.5003, 0.472], ["Ga", 0.4977, 0.8303, 0.4687], ["Ga", 0.503, 0.3369, 0.4701], ["Ga", 0.6678, 0.6632, 0.4708], ["Ga", 0.8374, 0.0032, 0.4702], ["Ga", 0.6714, 0.1713, 0.4697], ["Ga", 0.8332, 0.5001, 0.4726], ["Ga", 0.0005, 0.8337, 0.4724], ["Ga", 0.0003, 0.3332, 0.4725], ["N", 0.0, 0.5, 0.4592], ["N", 0.1667, 0.8333, 0.4592], ["N", 0.0, 0.0, 0.4592], ["N", 0.1667, 0.3333, 0.4592], ["N", 0.3333, 0.6667, 0.4592], ["N", 0.3333, 0.1667, 0.4592], ["N", 0.5, 0.5, 0.4592], ["N", 0.6667, 0.8333, 0.4592], ["N", 0.5, 0.0, 0.4592], ["N", 0.6667, 0.3333, 0.4592], ["N", 0.8333, 0.6667, 0.4592], ["N", 0.8333, 0.1667, 0.4592], ["Ga", 0.0, 0.5, 0.423], ["Ga", 0.1667, 0.8333, 0.423], ["Ga", 0.0, 0.0, 0.423], ["Ga", 0.1667, 0.3333, 0.423], ["Ga", 0.3333, 0.6667, 0.423], ["Ga", 0.3333, 0.1667, 0.423], ["Ga", 0.5, 0.5, 0.423], ["Ga", 0.6667, 0.8333, 0.423], ["Ga", 0.5, 0.0, 0.423], ["Ga", 0.6667, 0.3333, 0.423], ["Ga", 0.8333, 0.6667, 0.423], ["Ga", 0.8333, 0.1667, 0.423], ["N", 0.1667, 0.6667, 0.4112], ["N", 0.3333, 1.0, 0.4112], ["N", 0.1667, 0.1667, 0.4112], ["N", 0.3333, 0.5, 0.4112], ["N", 0.5, 0.8333, 0.4112], ["N", 0.5, 0.3333, 0.4112], ["N", 0.6667, 0.6667, 0.4112], ["N", 0.8333, 1.0, 0.4112], ["N", 0.6667, 0.1667, 0.4112], ["N", 0.8333, 0.5, 0.4112], ["N", 0.0, 0.8333, 0.4112], ["N", 1.0, 0.3333, 0.4112], ["Ga", 0.1667, 0.6667, 0.375], ["Ga", 0.3333, 1.0, 0.375], ["Ga", 0.1667, 0.1667, 0.375], ["Ga", 0.3333, 0.5, 0.375], ["Ga", 0.5, 0.8333, 0.375], ["Ga", 0.5, 0.3333, 0.375], ["Ga", 0.6667, 0.6667, 0.375], ["Ga", 0.8333, 1.0, 0.375], ["Ga", 0.6667, 0.1667, 0.375], ["Ga", 0.8333, 0.5, 0.375], ["Ga", 0.0, 0.8333, 0.375], ["Ga", 1.0, 0.3333, 0.375], ["N", 0.0, 0.5, 0.3631], ["N", 0.1667, 0.8333, 0.3631], ["N", 0.0, 0.0, 0.3631], ["N", 0.1667, 0.3333, 0.3631], ["N", 0.3333, 0.6667, 0.3631], ["N", 0.3333, 0.1667, 0.3631], ["N", 0.5, 0.5, 0.3631], ["N", 0.6667, 0.8333, 0.3631], ["N", 0.5, 0.0, 0.3631], ["N", 0.6667, 0.3333, 0.3631], ["N", 0.8333, 0.6667, 0.3631], ["N", 0.8333, 0.1667, 0.3631], ["Ga", 0.0, 0.5, 0.3269], ["Ga", 0.1667, 0.8333, 0.3269], ["Ga", 0.0, 0.0, 0.3269], ["Ga", 0.1667, 0.3333, 0.3269], ["Ga", 0.3333, 0.6667, 0.3269], ["Ga", 0.3333, 0.1667, 0.3269], ["Ga", 0.5, 0.5, 0.3269], ["Ga", 0.6667, 0.8333, 0.3269], ["Ga", 0.5, 0.0, 0.3269], ["Ga", 0.6667, 0.3333, 0.3269], ["Ga", 0.8333, 0.6667, 0.3269], ["Ga", 0.8333, 0.1667, 0.3269], ["N", 0.1667, 0.6667, 0.3151], ["N", 0.3333, 1.0, 0.3151], ["N", 0.1667, 0.1667, 0.3151], ["N", 0.3333, 0.5, 0.3151], ["N", 0.5, 0.8333, 0.3151], ["N", 0.5, 0.3333, 0.3151], ["N", 0.6667, 0.6667, 0.3151], ["N", 0.8333, 1.0, 0.3151], ["N", 0.6667, 0.1667, 0.3151], ["N", 0.8333, 0.5, 0.3151], ["N", 0.0, 0.8333, 0.3151], ["N", 1.0, 0.3333, 0.3151], ["H", 0.3333, 1.0, 0.2962], ["H", 0.1667, 0.1667, 0.2962], ["H", 0.3333, 0.5, 0.2962], ["H", 0.5, 0.8333, 0.2962], ["H", 0.6667, 0.6667, 0.2962], ["H", 0.6667, 0.1667, 0.2962], ["H", 0.8333, 0.5, 0.2962], ["H", 0.0, 0.8333, 0.2962], ["H", 1.0, 0.3333, 0.2962], ["Ga", 0.0023, 0.5212, 0.003], ["Ga", 0.1442, 0.8181, 0.0027], ["Ga", 0.0021, 0.9989, 0.9984], ["Ga", 0.1702, 0.3436, 0.0067], ["Ga", 0.3298, 0.6696, 0.9986], ["Ga", 0.3309, 0.1647, 0.0052], ["Ga", 0.4936, 0.4899, 0.9968], ["Ga", 0.6667, 0.8319, 0.9965], ["Ga", 0.4959, 0.001, 0.9976], ["Ga", 0.6717, 0.334, 0.9983], ["Ga", 0.8437, 0.6615, 0.0021], ["Ga", 0.8399, 0.1724, 0.9973], ["N", 0.1729, 0.6718, 0.0147], ["N", 0.3209, 0.9917, 0.011], ["N", 0.1661, 0.1722, 0.0119], ["N", 0.3393, 0.5075, 0.0122], ["N", 0.5006, 0.8349, 0.0101], ["N", 0.5008, 0.3289, 0.0114], ["N", 0.6671, 0.6598, 0.0087], ["N", 0.8356, 0.0021, 0.0099], ["N", 0.6682, 0.1655, 0.0102], ["N", 0.8278, 0.4931, 0.0146], ["N", 0.9927, 0.8369, 0.0144], ["N", 0.0022, 0.3453, 0.0111], ["Ga", 0.1684, 0.6671, 0.0496], ["Ga", 0.3328, 0.9974, 0.0483], ["Ga", 0.165, 0.1652, 0.0492], ["Ga", 0.3369, 0.5038, 0.0485], ["Ga", 0.5008, 0.8339, 0.0467], ["Ga", 0.5026, 0.3351, 0.048], ["Ga", 0.6668, 0.6665, 0.0466], ["Ga", 0.8328, 0.9996, 0.0466], ["Ga", 0.667, 0.1666, 0.0468], ["Ga", 0.8319, 0.4989, 0.0496], ["Ga", 0.999, 0.834, 0.0495], ["Ga", 0.9974, 0.3339, 0.0485], ["N", 0.0, 0.5, 0.0599], ["N", 0.1667, 0.8333, 0.0599], ["N", 0.0, 0.0, 0.0599], ["N", 0.1667, 0.3333, 0.0599], ["N", 0.3333, 0.6667, 0.0599], ["N", 0.3333, 0.1667, 0.0599], ["N", 0.5, 0.5, 0.0599], ["N", 0.6667, 0.8333, 0.0599], ["N", 0.5, 0.0, 0.0599], ["N", 0.6667, 0.3333, 0.0599], ["N", 0.8333, 0.6667, 0.0599], ["N", 0.8333, 0.1667, 0.0599], ["Ga", 0.0, 0.5, 0.0961], ["Ga", 0.1667, 0.8333, 0.0961], ["Ga", 0.0, 0.0, 0.0961], ["Ga", 0.1667, 0.3333, 0.0961], ["Ga", 0.3333, 0.6667, 0.0961], ["Ga", 0.3333, 0.1667, 0.0961], ["Ga", 0.5, 0.5, 0.0961], ["Ga", 0.6667, 0.8333, 0.0961], ["Ga", 0.5, 0.0, 0.0961], ["Ga", 0.6667, 0.3333, 0.0961], ["Ga", 0.8333, 0.6667, 0.0961], ["Ga", 0.8333, 0.1667, 0.0961], ["N", 0.1667, 0.6667, 0.1079], ["N", 0.3333, 1.0, 0.1079], ["N", 0.1667, 0.1667, 0.1079], ["N", 0.3333, 0.5, 0.1079], ["N", 0.5, 0.8333, 0.1079], ["N", 0.5, 0.3333, 0.1079], ["N", 0.6667, 0.6667, 0.1079], ["N", 0.8333, 1.0, 0.1079], ["N", 0.6667, 0.1667, 0.1079], ["N", 0.8333, 0.5, 0.1079], ["N", 0.0, 0.8333, 0.1079], ["N", 1.0, 0.3333, 0.1079], ["Ga", 0.1667, 0.6667, 0.1442], ["Ga", 0.3333, 1.0, 0.1442], ["Ga", 0.1667, 0.1667, 0.1442], ["Ga", 0.3333, 0.5, 0.1442], ["Ga", 0.5, 0.8333, 0.1442], ["Ga", 0.5, 0.3333, 0.1442], ["Ga", 0.6667, 0.6667, 0.1442], ["Ga", 0.8333, 1.0, 0.1442], ["Ga", 0.6667, 0.1667, 0.1442], ["Ga", 0.8333, 0.5, 0.1442], ["Ga", 0.0, 0.8333, 0.1442], ["Ga", 1.0, 0.3333, 0.1442], ["N", 0.0, 0.5, 0.156], ["N", 0.1667, 0.8333, 0.156], ["N", 0.0, 0.0, 0.156], ["N", 0.1667, 0.3333, 0.156], ["N", 0.3333, 0.6667, 0.156], ["N", 0.3333, 0.1667, 0.156], ["N", 0.5, 0.5, 0.156], ["N", 0.6667, 0.8333, 0.156], ["N", 0.5, 0.0, 0.156], ["N", 0.6667, 0.3333, 0.156], ["N", 0.8333, 0.6667, 0.156], ["N", 0.8333, 0.1667, 0.156], ["Ga", 0.0, 0.5, 0.1922], ["Ga", 0.1667, 0.8333, 0.1922], ["Ga", 0.0, 0.0, 0.1922], ["Ga", 0.1667, 0.3333, 0.1922], ["Ga", 0.3333, 0.6667, 0.1922], ["Ga", 0.3333, 0.1667, 0.1922], ["Ga", 0.5, 0.5, 0.1922], ["Ga", 0.6667, 0.8333, 0.1922], ["Ga", 0.5, 0.0, 0.1922], ["Ga", 0.6667, 0.3333, 0.1922], ["Ga", 0.8333, 0.6667, 0.1922], ["Ga", 0.8333, 0.1667, 0.1922], ["N", 0.1667, 0.6667, 0.2041], ["N", 0.3333, 1.0, 0.2041], ["N", 0.1667, 0.1667, 0.2041], ["N", 0.3333, 0.5, 0.2041], ["N", 0.5, 0.8333, 0.2041], ["N", 0.5, 0.3333, 0.2041], ["N", 0.6667, 0.6667, 0.2041], ["N", 0.8333, 1.0, 0.2041], ["N", 0.6667, 0.1667, 0.2041], ["N", 0.8333, 0.5, 0.2041], ["N", 0.0, 0.8333, 0.2041], ["N", 1.0, 0.3333, 0.2041], ["H", 0.3333, 1.0, 0.2229], ["H", 0.1667, 0.1667, 0.2229], ["H", 0.3333, 0.5, 0.2229], ["H", 0.5, 0.8333, 0.2229], ["H", 0.6667, 0.6667, 0.2229], ["H", 0.6667, 0.1667, 0.2229], ["H", 0.8333, 0.5, 0.2229], ["H", 0.0, 0.8333, 0.2229], ["H", 1.0, 0.3333, 0.2229], ["Ba", 0.5642, 0.2517, 0.6387], ["O", 0.7163, 0.3874, 0.9664], ["Ba", 0.2492, 0.8331, 0.9422], ["O", 0.6108, 0.1577, 0.7909], ["Ba", 0.4884, 0.0589, 0.8794], ["O", 0.0179, 0.6901, 0.9127], ["O", 0.9295, 0.0691, 0.7347], ["O", 0.7611, 0.2445, 0.6128], ["O", 0.3976, 0.7245, 0.5528], ["O", 0.0588, 0.9914, 0.9672], ["O", 0.0078, 0.1297, 0.8507], ["O", 0.4819, 0.8536, 0.7291], ["Ba", 0.556, 0.3528, 0.9331], ["O", 0.8482, 0.8823, 0.6134], ["O", 0.4085, 0.3338, 0.6883], ["Ba", 0.5106, 0.9929, 0.5707], ["Ba", 0.1615, 0.6416, 0.5783], ["O", 0.8878, 0.2038, 0.9646], ["O", 0.0045, 0.0295, 0.5552], ["Ba", 0.9388, 0.8073, 0.7385], ["O", 0.9592, 0.4546, 0.5556], ["Ba", 0.2098, 0.6015, 0.8827], ["Ba", 0.9793, 0.3609, 0.7066], ["O", 0.3133, 0.0921, 0.8512], ["O", 0.9582, 0.3513, 0.789], ["Ba", 0.9448, 0.4596, 0.9402], ["Ba", 0.9075, 0.2407, 0.8808], ["O", 0.5355, 0.5034, 0.5541], ["O", 0.5357, 0.4405, 0.6115], ["Ba", 0.3672, 0.7653, 0.6438], ["Ba", 0.6664, 0.0409, 0.9382], ["Ba", 0.2667, 0.3429, 0.6415], ["Ba", 0.3376, 0.2414, 0.572], ["Ba", 0.7906, 0.4086, 0.766], ["Ba", 0.5963, 0.6571, 0.769], ["O", 0.0421, 0.1667, 0.6679], ["O", 0.6274, 0.9909, 0.8547], ["Ba", 0.6785, 0.4611, 0.703], ["O", 0.7525, 0.0748, 0.5512], ["O", 0.5458, 0.7119, 0.664], ["Ba", 0.0662, 0.8904, 0.5875], ["Ba", 0.7451, 0.8447, 0.5705], ["Ba", 0.0865, 0.5594, 0.8169], ["O", 0.7691, 0.455, 0.6618], ["O", 0.6488, 0.6015, 0.9127], ["Ba", 0.6802, 0.0374, 0.7547], ["O", 0.5193, 0.0138, 0.6606], ["O", 0.4721, 0.0205, 0.965], ["O", 0.2787, 0.7903, 0.7936], ["Ba", 0.24, 0.2772, 0.8337], ["Ba", 0.722, 0.0216, 0.6334], ["Ba", 0.0409, 0.9672, 0.6455], ["Ba", 0.9187, 0.882, 0.8107], ["O", 0.8592, 0.6966, 0.556], ["O", 0.7043, 0.8909, 0.795], ["O", 0.2305, 0.1353, 0.6132], ["Ba", 0.4739, 0.8019, 0.8205], ["O", 0.9758, 0.4734, 0.8593], ["Ba", 0.1664, 0.1477, 0.7057], ["Ba", 0.7021, 0.8352, 0.8794], ["O", 0.2996, 0.5673, 0.8383], ["O", 0.8678, 0.7813, 0.8558], ["Ba", 0.4217, 0.5745, 0.5879], ["O", 0.163, 0.1193, 0.7965], ["O", 0.7058, 0.2513, 0.7266], ["O", 0.9636, 0.5867, 0.7263], ["O", 0.4203, 0.8379, 0.9097], ["O", 0.1805, 0.4603, 0.61], ["Ba", 0.0898, 0.2525, 0.766], ["Ba", 0.0641, 0.7198, 0.6857], ["O", 0.53, 0.8451, 0.6042], ["O", 0.9992, 0.668, 0.9791], ["O", 0.6653, 0.6737, 0.7272], ["Ba", 0.7872, 0.1453, 0.8179], ["O", 0.2052, 0.3592, 0.5548], ["Ba", 0.0789, 0.1954, 0.94], ["Ba", 0.7293, 0.4552, 0.5777], ["O", 0.166, 0.5521, 0.6763], ["O", 0.43, 0.4316, 0.9656], ["Ba", 0.3888, 0.5601, 0.7006], ["Ba", 0.4503, 0.6313, 0.9371], ["Ba", 0.0767, 0.9764, 0.8753], ["Ba", 0.8265, 0.562, 0.8794], ["O", 0.8975, 0.9995, 0.9106], ["Ba", 0.9801, 0.4644, 0.6374], ["O", 0.6614, 0.8213, 0.9628], ["O", 0.8836, 0.7989, 0.6811], ["O", 0.232, 0.8887, 0.5542], ["O", 0.0843, 0.7155, 0.6201], ["Ba", 0.2347, 0.7091, 0.7467], ["Ba", 0.3513, 0.0479, 0.8026], ["Ba", 0.976, 0.2481, 0.5786], ["O", 0.8162, 0.6702, 0.7791], ["Ba", 0.4679, 0.0521, 0.704], ["O", 0.5712, 0.2444, 0.5509], ["Ba", 0.7245, 0.8798, 0.6975], ["Ba", 0.8612, 0.7861, 0.9393], ["O", 0.2729, 0.6479, 0.9665], ["Ba", 0.7049, 0.6459, 0.6419], ["O", 0.6983, 0.2565, 0.9072], ["O", 0.1998, 0.9316, 0.7146], ["O", 0.1978, 0.4497, 0.7348], ["O", 0.1049, 0.398, 0.9121]]}, "structure_after_r2scan": {"lattice_angstrom": [[9.567, 5.524, 0.0], [-9.567, 5.524, 0.0], [0.0, 0.0, 54.049]], "sites_fractional": [["Ga", 0.9866, 0.486, 0.5223], ["Ga", 0.1723, 0.8368, 0.5219], ["Ga", 0.0061, 0.0032, 0.5222], ["Ga", 0.1723, 0.3391, 0.5216], ["Ga", 0.3419, 0.673, 0.5215], ["Ga", 0.3526, 0.1702, 0.515], ["Ga", 0.4979, 0.4982, 0.5208], ["Ga", 0.6667, 0.8385, 0.5118], ["Ga", 0.5077, 0.016, 0.5154], ["Ga", 0.6497, 0.3197, 0.5173], ["Ga", 0.8342, 0.6692, 0.5222], ["Ga", 0.822, 0.1528, 0.5201], ["N", 0.1631, 0.6615, 0.5104], ["N", 0.3333, 0.9957, 0.5056], ["N", 0.1775, 0.1693, 0.5092], ["N", 0.3362, 0.5054, 0.5078], ["N", 0.5012, 0.8432, 0.5063], ["N", 0.5017, 0.3425, 0.5041], ["N", 0.6658, 0.6684, 0.5081], ["N", 0.8408, 0.9994, 0.5064], ["N", 0.6746, 0.1714, 0.5045], ["N", 0.8239, 0.4954, 0.5092], ["N", 0.0034, 0.8343, 0.509], ["N", 0.9958, 0.3237, 0.509], ["Ga", 0.1654, 0.6654, 0.4731], ["Ga", 0.3318, 0.9981, 0.4699], ["Ga", 0.167, 0.1674, 0.4721], ["Ga", 0.3338, 0.5004, 0.472], ["Ga", 0.4975, 0.8332, 0.4701], ["Ga", 0.5007, 0.3354, 0.4694], ["Ga", 0.6669, 0.664, 0.4713], ["Ga", 0.837, 0.0026, 0.4705], ["Ga", 0.6689, 0.1681, 0.4695], ["Ga", 0.8327, 0.4999, 0.4724], ["Ga", 0.0006, 0.8336, 0.4726], ["Ga", 0.9997, 0.3325, 0.4725], ["N", 0.0, 0.5, 0.4592], ["N", 0.1667, 0.8333, 0.4592], ["N", 0.0, 0.0, 0.4592], ["N", 0.1667, 0.3333, 0.4592], ["N", 0.3333, 0.6667, 0.4592], ["N", 0.3333, 0.1667, 0.4592], ["N", 0.5, 0.5, 0.4592], ["N", 0.6667, 0.8333, 0.4592], ["N", 0.5, 0.0, 0.4592], ["N", 0.6667, 0.3333, 0.4592], ["N", 0.8333, 0.6667, 0.4592], ["N", 0.8333, 0.1667, 0.4592], ["Ga", 0.0, 0.5, 0.423], ["Ga", 0.1667, 0.8333, 0.423], ["Ga", 0.0, 0.0, 0.423], ["Ga", 0.1667, 0.3333, 0.423], ["Ga", 0.3333, 0.6667, 0.423], ["Ga", 0.3333, 0.1667, 0.423], ["Ga", 0.5, 0.5, 0.423], ["Ga", 0.6667, 0.8333, 0.423], ["Ga", 0.5, 0.0, 0.423], ["Ga", 0.6667, 0.3333, 0.423], ["Ga", 0.8333, 0.6667, 0.423], ["Ga", 0.8333, 0.1667, 0.423], ["N", 0.1667, 0.6667, 0.4112], ["N", 0.3333, 1.0, 0.4112], ["N", 0.1667, 0.1667, 0.4112], ["N", 0.3333, 0.5, 0.4112], ["N", 0.5, 0.8333, 0.4112], ["N", 0.5, 0.3333, 0.4112], ["N", 0.6667, 0.6667, 0.4112], ["N", 0.8333, 1.0, 0.4112], ["N", 0.6667, 0.1667, 0.4112], ["N", 0.8333, 0.5, 0.4112], ["N", 0.0, 0.8333, 0.4112], ["N", 1.0, 0.3333, 0.4112], ["Ga", 0.1667, 0.6667, 0.375], ["Ga", 0.3333, 1.0, 0.375], ["Ga", 0.1667, 0.1667, 0.375], ["Ga", 0.3333, 0.5, 0.375], ["Ga", 0.5, 0.8333, 0.375], ["Ga", 0.5, 0.3333, 0.375], ["Ga", 0.6667, 0.6667, 0.375], ["Ga", 0.8333, 1.0, 0.375], ["Ga", 0.6667, 0.1667, 0.375], ["Ga", 0.8333, 0.5, 0.375], ["Ga", 0.0, 0.8333, 0.375], ["Ga", 1.0, 0.3333, 0.375], ["N", 0.0, 0.5, 0.3631], ["N", 0.1667, 0.8333, 0.3631], ["N", 0.0, 0.0, 0.3631], ["N", 0.1667, 0.3333, 0.3631], ["N", 0.3333, 0.6667, 0.3631], ["N", 0.3333, 0.1667, 0.3631], ["N", 0.5, 0.5, 0.3631], ["N", 0.6667, 0.8333, 0.3631], ["N", 0.5, 0.0, 0.3631], ["N", 0.6667, 0.3333, 0.3631], ["N", 0.8333, 0.6667, 0.3631], ["N", 0.8333, 0.1667, 0.3631], ["Ga", 0.0, 0.5, 0.3269], ["Ga", 0.1667, 0.8333, 0.3269], ["Ga", 0.0, 0.0, 0.3269], ["Ga", 0.1667, 0.3333, 0.3269], ["Ga", 0.3333, 0.6667, 0.3269], ["Ga", 0.3333, 0.1667, 0.3269], ["Ga", 0.5, 0.5, 0.3269], ["Ga", 0.6667, 0.8333, 0.3269], ["Ga", 0.5, 0.0, 0.3269], ["Ga", 0.6667, 0.3333, 0.3269], ["Ga", 0.8333, 0.6667, 0.3269], ["Ga", 0.8333, 0.1667, 0.3269], ["N", 0.1667, 0.6667, 0.3151], ["N", 0.3333, 1.0, 0.3151], ["N", 0.1667, 0.1667, 0.3151], ["N", 0.3333, 0.5, 0.3151], ["N", 0.5, 0.8333, 0.3151], ["N", 0.5, 0.3333, 0.3151], ["N", 0.6667, 0.6667, 0.3151], ["N", 0.8333, 1.0, 0.3151], ["N", 0.6667, 0.1667, 0.3151], ["N", 0.8333, 0.5, 0.3151], ["N", 0.0, 0.8333, 0.3151], ["N", 1.0, 0.3333, 0.3151], ["H", 0.3333, 1.0, 0.2962], ["H", 0.1667, 0.1667, 0.2962], ["H", 0.3333, 0.5, 0.2962], ["H", 0.5, 0.8333, 0.2962], ["H", 0.6667, 0.6667, 0.2962], ["H", 0.6667, 0.1667, 0.2962], ["H", 0.8333, 0.5, 0.2962], ["H", 0.0, 0.8333, 0.2962], ["H", 1.0, 0.3333, 0.2962], ["Ga", 0.0083, 0.5205, 0.0022], ["Ga", 0.1467, 0.8226, 0.0026], ["Ga", 0.9998, 0.995, 0.9986], ["Ga", 0.1851, 0.3439, 0.0016], ["Ga", 0.3301, 0.67, 0.999], ["Ga", 0.33, 0.176, 0.0014], ["Ga", 0.4877, 0.4822, 0.9996], ["Ga", 0.6616, 0.8262, 0.9965], ["Ga", 0.4932, 0.0039, 0.997], ["Ga", 0.6736, 0.3359, 0.9993], ["Ga", 0.8451, 0.6577, 0.0018], ["Ga", 0.8404, 0.1712, 0.997], ["N", 0.1742, 0.6753, 0.0145], ["N", 0.3213, 0.9995, 0.0101], ["N", 0.1612, 0.1674, 0.0122], ["N", 0.3411, 0.5114, 0.0131], ["N", 0.4997, 0.8375, 0.01], ["N", 0.5039, 0.328, 0.0127], ["N", 0.6664, 0.6556, 0.0086], ["N", 0.832, 0.998, 0.0096], ["N", 0.669, 0.1654, 0.01], ["N", 0.834, 0.4927, 0.0147], ["N", 0.9913, 0.8331, 0.0144], ["N", 0.0112, 0.3448, 0.0093], ["Ga", 0.1684, 0.6676, 0.0495], ["Ga", 0.3325, 0.9997, 0.0474], ["Ga", 0.1653, 0.166, 0.0485], ["Ga", 0.3347, 0.5025, 0.0486], ["Ga", 0.5003, 0.8343, 0.0465], ["Ga", 0.5015, 0.3332, 0.0484], ["Ga", 0.6666, 0.6655, 0.0466], ["Ga", 0.8326, 0.9992, 0.0464], ["Ga", 0.667, 0.1663, 0.0467], ["Ga", 0.8327, 0.4987, 0.0495], ["Ga", 0.9989, 0.8339, 0.0494], ["Ga", 0.0006, 0.3343, 0.0472], ["N", 0.0, 0.5, 0.0599], ["N", 0.1667, 0.8333, 0.0599], ["N", 0.0, 0.0, 0.0599], ["N", 0.1667, 0.3333, 0.0599], ["N", 0.3333, 0.6667, 0.0599], ["N", 0.3333, 0.1667, 0.0599], ["N", 0.5, 0.5, 0.0599], ["N", 0.6667, 0.8333, 0.0599], ["N", 0.5, 0.0, 0.0599], ["N", 0.6667, 0.3333, 0.0599], ["N", 0.8333, 0.6667, 0.0599], ["N", 0.8333, 0.1667, 0.0599], ["Ga", 0.0, 0.5, 0.0961], ["Ga", 0.1667, 0.8333, 0.0961], ["Ga", 0.0, 0.0, 0.0961], ["Ga", 0.1667, 0.3333, 0.0961], ["Ga", 0.3333, 0.6667, 0.0961], ["Ga", 0.3333, 0.1667, 0.0961], ["Ga", 0.5, 0.5, 0.0961], ["Ga", 0.6667, 0.8333, 0.0961], ["Ga", 0.5, 0.0, 0.0961], ["Ga", 0.6667, 0.3333, 0.0961], ["Ga", 0.8333, 0.6667, 0.0961], ["Ga", 0.8333, 0.1667, 0.0961], ["N", 0.1667, 0.6667, 0.1079], ["N", 0.3333, 1.0, 0.1079], ["N", 0.1667, 0.1667, 0.1079], ["N", 0.3333, 0.5, 0.1079], ["N", 0.5, 0.8333, 0.1079], ["N", 0.5, 0.3333, 0.1079], ["N", 0.6667, 0.6667, 0.1079], ["N", 0.8333, 1.0, 0.1079], ["N", 0.6667, 0.1667, 0.1079], ["N", 0.8333, 0.5, 0.1079], ["N", 0.0, 0.8333, 0.1079], ["N", 1.0, 0.3333, 0.1079], ["Ga", 0.1667, 0.6667, 0.1442], ["Ga", 0.3333, 1.0, 0.1442], ["Ga", 0.1667, 0.1667, 0.1442], ["Ga", 0.3333, 0.5, 0.1442], ["Ga", 0.5, 0.8333, 0.1442], ["Ga", 0.5, 0.3333, 0.1442], ["Ga", 0.6667, 0.6667, 0.1442], ["Ga", 0.8333, 1.0, 0.1442], ["Ga", 0.6667, 0.1667, 0.1442], ["Ga", 0.8333, 0.5, 0.1442], ["Ga", 0.0, 0.8333, 0.1442], ["Ga", 1.0, 0.3333, 0.1442], ["N", 0.0, 0.5, 0.156], ["N", 0.1667, 0.8333, 0.156], ["N", 0.0, 0.0, 0.156], ["N", 0.1667, 0.3333, 0.156], ["N", 0.3333, 0.6667, 0.156], ["N", 0.3333, 0.1667, 0.156], ["N", 0.5, 0.5, 0.156], ["N", 0.6667, 0.8333, 0.156], ["N", 0.5, 0.0, 0.156], ["N", 0.6667, 0.3333, 0.156], ["N", 0.8333, 0.6667, 0.156], ["N", 0.8333, 0.1667, 0.156], ["Ga", 0.0, 0.5, 0.1922], ["Ga", 0.1667, 0.8333, 0.1922], ["Ga", 0.0, 0.0, 0.1922], ["Ga", 0.1667, 0.3333, 0.1922], ["Ga", 0.3333, 0.6667, 0.1922], ["Ga", 0.3333, 0.1667, 0.1922], ["Ga", 0.5, 0.5, 0.1922], ["Ga", 0.6667, 0.8333, 0.1922], ["Ga", 0.5, 0.0, 0.1922], ["Ga", 0.6667, 0.3333, 0.1922], ["Ga", 0.8333, 0.6667, 0.1922], ["Ga", 0.8333, 0.1667, 0.1922], ["N", 0.1667, 0.6667, 0.2041], ["N", 0.3333, 1.0, 0.2041], ["N", 0.1667, 0.1667, 0.2041], ["N", 0.3333, 0.5, 0.2041], ["N", 0.5, 0.8333, 0.2041], ["N", 0.5, 0.3333, 0.2041], ["N", 0.6667, 0.6667, 0.2041], ["N", 0.8333, 1.0, 0.2041], ["N", 0.6667, 0.1667, 0.2041], ["N", 0.8333, 0.5, 0.2041], ["N", 0.0, 0.8333, 0.2041], ["N", 1.0, 0.3333, 0.2041], ["H", 0.3333, 1.0, 0.2229], ["H", 0.1667, 0.1667, 0.2229], ["H", 0.3333, 0.5, 0.2229], ["H", 0.5, 0.8333, 0.2229], ["H", 0.6667, 0.6667, 0.2229], ["H", 0.6667, 0.1667, 0.2229], ["H", 0.8333, 0.5, 0.2229], ["H", 0.0, 0.8333, 0.2229], ["H", 1.0, 0.3333, 0.2229], ["Ba", 0.4991, 0.232, 0.6381], ["O", 0.7039, 0.396, 0.9674], ["Ba", 0.2327, 0.8092, 0.9423], ["O", 0.5787, 0.124, 0.79], ["Ba", 0.4563, 0.0246, 0.8801], ["O", 0.0019, 0.6799, 0.9117], ["O", 0.92, 0.074, 0.7319], ["O", 0.6956, 0.2017, 0.6084], ["O", 0.4008, 0.715, 0.5532], ["O", 0.044, 0.9763, 0.9669], ["O", 0.9434, 0.069, 0.8533], ["O", 0.4713, 0.8049, 0.73], ["Ba", 0.5253, 0.3002, 0.9365], ["O", 0.8381, 0.8853, 0.6124], ["O", 0.3762, 0.3001, 0.684], ["Ba", 0.5019, 0.9978, 0.5767], ["Ba", 0.1622, 0.6286, 0.5776], ["O", 0.8711, 0.1933, 0.9635], ["O", 0.9997, 0.0241, 0.5555], ["Ba", 0.9253, 0.7577, 0.7397], ["O", 0.9467, 0.4485, 0.5553], ["Ba", 0.1805, 0.5788, 0.8818], ["Ba", 0.9618, 0.3228, 0.7068], ["O", 0.2745, 0.055, 0.8552], ["O", 0.925, 0.3074, 0.789], ["Ba", 0.922, 0.4402, 0.9403], ["Ba", 0.882, 0.218, 0.8822], ["O", 0.5056, 0.4602, 0.5531], ["O", 0.5601, 0.4609, 0.6107], ["Ba", 0.3371, 0.7414, 0.6425], ["Ba", 0.651, 0.0079, 0.938], ["Ba", 0.2274, 0.3486, 0.6471], ["Ba", 0.2812, 0.194, 0.57], ["Ba", 0.7602, 0.3707, 0.7655], ["Ba", 0.5735, 0.6303, 0.7652], ["O", 0.0093, 0.1569, 0.6669], ["O", 0.5708, 0.944, 0.8523], ["Ba", 0.639, 0.4066, 0.7029], ["O", 0.7311, 0.0683, 0.5495], ["O", 0.545, 0.7237, 0.665], ["Ba", 0.0246, 0.8438, 0.5856], ["Ba", 0.7154, 0.8361, 0.5721], ["Ba", 0.044, 0.5181, 0.8172], ["O", 0.7726, 0.4737, 0.6641], ["O", 0.6181, 0.5471, 0.9179], ["Ba", 0.6612, 0.0113, 0.7546], ["O", 0.4697, 0.9954, 0.6575], ["O", 0.4641, 0.0193, 0.9641], ["O", 0.2418, 0.7501, 0.7966], ["Ba", 0.1858, 0.2286, 0.8365], ["Ba", 0.6878, 0.0031, 0.6359], ["Ba", 0.0386, 0.9766, 0.6423], ["Ba", 0.884, 0.8371, 0.8109], ["O", 0.8299, 0.6809, 0.5558], ["O", 0.6751, 0.8542, 0.7941], ["O", 0.2482, 0.1447, 0.6146], ["Ba", 0.4351, 0.7451, 0.8195], ["O", 0.9392, 0.4418, 0.8609], ["Ba", 0.1312, 0.092, 0.7036], ["Ba", 0.6868, 0.83, 0.8767], ["O", 0.2501, 0.5137, 0.8391], ["O", 0.8261, 0.735, 0.8566], ["Ba", 0.4029, 0.5391, 0.5879], ["O", 0.1309, 0.0813, 0.7985], ["O", 0.6738, 0.2079, 0.725], ["O", 0.9363, 0.5428, 0.7273], ["O", 0.4056, 0.8012, 0.9112], ["O", 0.1489, 0.4395, 0.609], ["Ba", 0.0765, 0.2304, 0.766], ["Ba", 0.0319, 0.6774, 0.6856], ["O", 0.513, 0.8184, 0.6044], ["O", 0.9994, 0.6643, 0.9781], ["O", 0.6606, 0.6389, 0.7244], ["Ba", 0.7493, 0.1027, 0.8174], ["O", 0.1861, 0.3534, 0.555], ["Ba", 0.0574, 0.171, 0.9398], ["Ba", 0.697, 0.4288, 0.5759], ["O", 0.1537, 0.5223, 0.6723], ["O", 0.3494, 0.3518, 0.975], ["Ba", 0.383, 0.5548, 0.7016], ["Ba", 0.4258, 0.6001, 0.9364], ["Ba", 0.0375, 0.9246, 0.8779], ["Ba", 0.784, 0.5228, 0.8812], ["O", 0.8668, 0.9693, 0.9123], ["Ba", 0.9436, 0.4449, 0.6349], ["O", 0.6383, 0.7939, 0.9632], ["O", 0.9341, 0.844, 0.6834], ["O", 0.217, 0.8814, 0.5546], ["O", 0.066, 0.692, 0.6179], ["Ba", 0.2128, 0.6785, 0.7477], ["Ba", 0.322, 0.0118, 0.8049], ["Ba", 0.9566, 0.2363, 0.5786], ["O", 0.7877, 0.6283, 0.779], ["Ba", 0.441, 0.9966, 0.7039], ["O", 0.5143, 0.1898, 0.5416], ["Ba", 0.733, 0.8665, 0.6988], ["Ba", 0.8374, 0.7539, 0.9403], ["O", 0.2678, 0.6318, 0.9672], ["Ba", 0.6998, 0.645, 0.6424], ["O", 0.6703, 0.2263, 0.9087], ["O", 0.1862, 0.8732, 0.7188], ["O", 0.1931, 0.4366, 0.7357], ["O", 0.0836, 0.3793, 0.9123]]}, "definitions": "The barrier for holes is the channel's valence edge less the insulator's, and that for electrons is the insulator's conduction edge less the channel's. By our own rule, the glass's valence edge passes over one filled level for every 20 anions, which in oxides usually puts it 0.2 to 0.7 eV under the highest, and with nitrogen can put it further. Its conduction edge passes over up to as many empty levels that are spread over fewer than ten atoms.", "run_times": ["r²SCAN and HSE06 on the channel's crystal (4 atoms): 11 s on 16 vCPUs (Intel Xeon).", "melt, quench and vibrations of the glass with PET-MAD, 6 runs (88 atoms): 935 to 1,506 s each on 4 vCPUs (AMD EPYC).", "r²SCAN relaxation of the glass in the DFT code, 6 runs (88 atoms): 201 to 2,735 s each on 16 vCPUs (AMD EPYC, Intel Xeon).", "levels of the glass in the DFT code, once with HSE06 and twice with dielectric-dependent PBE0, 6 runs (88 atoms): 299 to 526 s each on 16 vCPUs (AMD EPYC, Intel Xeon).", "melt and quench of the insulator on the channel with PET-MAD, 10 runs (271 atoms): 579 to 2,046 s each on 16 vCPUs (AMD EPYC, Intel Xeon).", "r²SCAN relaxation of the stack in the DFT code, 10 runs (361 atoms): 545 to 1,443 s each on 16 vCPUs (AMD EPYC, Intel Xeon)."]}